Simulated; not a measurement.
{"formula": "YCo2B2", "space_group": "C2/c", "property": "Bader charges", "method": {"name": "r²SCAN, with Bader's analysis of the density", "program": "our DFT code", "known_error": "In our tests on over 100 crystals, our DFT code's and VASP's mean charges of an element differed by 0.01 e in the median, and by about 0.3 e at most, in perchlorates, where our DFT code's match a calculation with all the electrons."}, "notes": ["A Bader charge is not an oxidation state: in a salt it's usually smaller, and in an alloy it also counts how the atoms share the space.", "Our own script averages the atoms' charges, and gives any maximum of the density on a bond between two like atoms of a non-metal or metalloid to those atoms.", "Electrons between the atoms, as in an electride, count as an atom's unless the density has a maximum there.", "The remaining notes are on the crystal's structure and ground state.", "r²SCAN puts the magnetic metals Cr, Fe and Co too low in energy beside many of their compounds, so one that has been made can seem unstable, most of all where that element is among its competing phases."], "caution": "The crystal's structure or ground state is in some doubt; see the notes after the results.", "values": {"mean_charges_e": {"Y": 1.74, "Co": -0.28, "B": -0.59}, "mean_basin_volumes_Å3": {"Y": 13.7, "Co": 13.0, "B": 9.6}}, "structure": {"cell": {"a": 8.406, "b": 5.046, "c": 6.975, "beta": 127.26}, "sites": [["Y", "4e", 0, 0.1242, 0.25], ["Co", "8f", 0.1303, 0.3967, 0.701], ["B", "8f", 0.164, 0.333, 0.0161]], "relaxed_in": "r²SCAN", "starting_structure": "a guess, made by putting other elements into another crystal's structure, and relaxing or resizing it with learned potentials"}, "ground_state": {"method": "r²SCAN", "program": "our DFT code", "energy_above_hull_meV_per_atom": 77, "magnetic_order": "antiferromagnetic"}, "notes_on_the_results": {"notes": ["The remaining notes are on the crystal's structure and ground state.", "The crystal lies 77 meV per atom above another structure of this formula, a measured one (COD 1511008) in space group I4/mmm.", "DFT often gives a metal weak moments that the real one lacks, so this one's may not be real."]}, "run_times": {"this_property": ["Our DFT code, r²SCAN single point with Bader charges (20 atoms, 360 k-points, spin-polarised): 34 s on 16 vCPUs (AMD EPYC)."]}}